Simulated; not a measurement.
{"title": "On bare amorphous HfO₂, one Hf atom takes 2 CF₃COO", "sort": "removal by an acid", "process": "A model of a step in thermal atomic layer etching. Materials and reagents are varied systematically, so this pair needn't be a known or workable etch.", "surface": "bare amorphous HfO₂. The reacting atom is one of the top Hf atoms, chosen for its low coordination. It starts with 5 O as neighbours.", "notation": "Each energy is that of its equation's right side less the left, so it's negative where energy is released. What isn't in square brackets is a gas.", "series": [{"series": "On oxides, a metal atom takes 2 CF₃COO", "what_changes": "the surface", "here": "bare amorphous HfO₂"}, {"series": "On bare amorphous HfO₂, one Hf atom takes 2 of an anionic ligand", "what_changes": "the ligand", "here": "CF₃COO"}, {"series": "On bare amorphous HfO₂, one Hf atom takes one CF₃COO after another", "what_changes": "their number", "here": 2}], "method": {"slab": "The slab was cut from a glass that the learned potential PET-MAD-S 1.6 quenched from the melt, and that r²SCAN+rVV10 relaxed to zero stress. Its lower part is held, and carries three split water molecules. That potential placed the water, and annealed the slab, and r²SCAN+rVV10 then chose among several forms. For this record DFT relaxed all but the 49 held atoms of the slab's 93 (Hf₂₈H₆O₅₉), in a periodic cell of 11.05 by 10.82 Å at 92° (1.19 nm²) that is 30 Å high.", "dft": "Plane-wave PAW DFT in our DFT code, with a cutoff of 570 eV (around which the plane waves fade out), the Γ point alone, Gaussian smearing of 0.02 eV and a dipole correction. Each gas is one molecule in a box, at the same cutoff. Structures were converged on r²SCAN+rVV10's own forces, to 0.03 eV/Å unless a doubt says otherwise, by our optimiser, in which a learned potential only chooses the next point. Each energy is then a single point with a search for lower electronic states, magnetic ones included. The values in HSE06-D3(BJ), rev-vdW-DF2, RPBE and ωB97M-V are such single points on r²SCAN+rVV10's structures, and not those methods' own minima or saddles. RPBE has no dispersion term, so can put a state that dispersion binds, as it does a large adsorbed molecule, far too high.", "search": "Each changed surface was searched with the potential PET-MAD-S 1.6, learned from r²SCAN without spin, with D3(BJ) added, in 528 to 624 relaxations from random starts, short hot dynamics, ligands placed anew, hops of anions and hops of protons. Only forms in which every ligand is whole and bonded to the reacting atom, and no other metal atom has moved by over 1.6 Å, were counted. Those counts include a deeper search, from new starts and with more moves of anions, for the surface with 1 CF₃COO on its Hf atom and 1 H on its O atoms and the surface with 2 CF₃COO on its Hf atom and 2 H on its O atoms. Molecules' shapes and spins were searched with the learned potential OrbMol-v2. DFT relaxed the lowest one or few of each, and its own lowest is given. A lower form may exist."}, "known_errors": ["This sort missed our check against whether acetylacetone etches oxide powders continuously, a little or not at all, which tests only an order. Over 9 cases, the energy of an atom's whole removal from one flat face in r²SCAN+rVV10 put 7 of 20 like pairs (35%) in the measured order, where the mark was 75% and chance gives 50%. So these energies alone don't tell which oxides an acid etches. No other acid was tested. Split afterwards, 4 of 6 pairs of one valence were right, but only 3 of the other 14. The likely reason is that these energies lack the entropy of the gas that is used up, and so favour a metal that takes more ligands.", "A search with twice the effort and another seed led DFT to a form of one of the changed surfaces over 0.1 eV lower in 11 of 46 repeated cases (by up to 1.33 eV). Those repeats were made without any deeper search. On halides, slabs with 1.5 to 2.1 times the atoms changed 12 cases' energies by 0.076 eV on average (2.1% of their mean size), and by at most 0.22. VASP, on the same structures and where it found the same total moments, changed 26 cases' energies by 0.035 eV on average (1.3% of their mean size), and by at most 0.18. A finer k-mesh changed 24 cases' energies by 0.007 eV on average (0.2% of their mean size), and by at most 0.08.", "With two or more ligands on the atom, one search alone can miss a far lower form. ", "Molecules and crystals passed our check of the changes between like cases, against measured or tabulated enthalpies, which include the vibrations that these energies lack. r²SCAN+rVV10's mean errors, with their shares of the enthalpies' mean size, were 0.17 eV (5%) for 19 sublimations of halides, 0.10 eV (9%) for 13 gaseous dimers and adducts, 0.31 eV (33%) for 9 gas reactions that each exchange two to four F for Cl (half of it from InF₃ alone) and 0.33 eV (35%) for 4 reactions that form gaseous acetylacetonates. In the first two groups its values mostly lie above the enthalpies. On r²SCAN+rVV10's structures the four shares were 4, 8, 50 and 52% in HSE06-D3(BJ); 11, 10, 39 and 46% in rev-vdW-DF2; 43, 42, 41 and 53% in RPBE; 4, 5, 35 and 24% in ωB97M-V.", "Energies are electronic ones, extrapolated to no smearing, with no zero-point, thermal or entropy terms and no spin–orbit coupling. They hold for this slab and coverage, and the slab's size wasn't varied for this case.", "These are differences between minima. No barrier was calculated, nor any decomposition of the ligands, and each gas is the one written molecule, though some would condense or form larger ones."], "doubts": ["This is one patch of 1.2 nm² of one glass, whose sites differ from each other and from other patches'."], "values": [{"quantity": "energy to take up the last ligand from its acid", "definition": "[the surface with 1 CF₃COO on its Hf atom and 1 H on its O atoms] + CF₃COOH → [the surface with 2 CF₃COO on its Hf atom and 2 H on its O atoms]", "eV": {"r²SCAN+rVV10": -2.17, "HSE06-D3(BJ)": -2.04, "rev-vdW-DF2": -1.77, "ωB97M-V": -2.22}}], "notes": ["In the search for the surface with 2 CF₃COO on its Hf atom and 2 H on its O atoms, the learned potential met a form 0.38 eV below its own lowest, in which a ligand was no longer bonded to the reacting atom, and which DFT didn't calculate. That form was passed over, so the state may be metastable."], "states": {"about": "All of these are r²SCAN+rVV10's, unless a key names another method. An atom's number is its place in the cell, and a bonded neighbour is any atom within about 1.3 times the sum of the covalent radii. A slab's gap and edges are those of the whole thin slab at its k-points, surface states and underside included, so they aren't the material's own. The dipole is the whole cell's, and is positive where its positive end is on top. Numbers differ from state to state. Positions are those of the reacting atom, its ligands and their bonded neighbours, or of the atoms around a vacancy, with the vacuum along +z.", "each": [{"state": "the starting surface", "formula": "Hf₂₈H₆O₅₉", "bonded_neighbours_Å": {"Hf84": "O68 2.01, O83 2.01, O54 2.02, O81 2.06, O78 2.22"}, "bonds_that_tie_it_to_the_surface_Å": {"Hf84": [2.01, 2.01, 2.02, 2.06, 2.22]}, "bader_charges_e": {"Hf84": 2.67}, "gap_eV": {"r²SCAN+rVV10": 4.29, "HSE06-D3(BJ)": 5.35}, "band_edges_from_the_vacuum_eV": {"r²SCAN+rVV10": {"highest_filled": -7.09, "lowest_empty": -2.8}, "HSE06-D3(BJ)": {"highest_filled": -7.79, "lowest_empty": -2.43}}, "dipole_e_Å": -0.37, "positions_Å": "O54 0.50 6.81 13.90; O68 3.05 8.14 14.26; O78 0.85 4.96 15.83; O81 3.36 5.31 15.56; O83 0.99 8.44 15.93; Hf84 1.97 6.80 15.29"}, {"state": "the surface with 1 CF₃COO on its Hf atom and 1 H on its O atoms", "formula": "Hf₂₈C₂H₇O₆₁F₃", "other_starts_relaxed_by_dft_lie_higher_by_eV": [0.19, 0.25, 0.25, 0.55], "bonded_neighbours_Å": {"Hf84": "O68 2.00, O83 2.08, O81 2.10, O54 2.17, O101 2.20, O78 2.20", "H94": "O82 0.96"}, "bonds_that_tie_it_to_the_surface_Å": {"Hf84": [2.0, 2.08, 2.1, 2.17, 2.2]}, "ligands'_bonds_to_metal_atoms_Å": ["CF₃COO: O95–Hf71 2.33, O101–Hf84 2.20"], "rise_from_its_starting_place_Å": 0.14, "bader_charges_e": {"Hf84": 2.73, "O95": -1.26, "O101": -1.27, "sum over the ligands": -0.82}, "gap_eV": {"r²SCAN+rVV10": 4.39, "HSE06-D3(BJ)": 5.52}, "dipole_e_Å": -0.19}, {"state": "the surface with 2 CF₃COO on its Hf atom and 2 H on its O atoms", "formula": "Hf₂₈C₄H₈O₆₃F₆", "other_starts_relaxed_by_dft_lie_higher_by_eV": [0.1, 0.1, 0.2], "bonded_neighbours_Å": {"Hf84": "O81 2.07, O68 2.07, O83 2.12, O78 2.12, O101 2.23, O54 2.32, O108 2.34", "H94": "O82 0.96", "H109": "O72 0.97"}, "bonds_that_tie_it_to_the_surface_Å": {"Hf84": [2.07, 2.07, 2.12, 2.12, 2.32]}, "ligands'_bonds_to_metal_atoms_Å": ["CF₃COO: O95–Hf71 2.28, O101–Hf84 2.23", "CF₃COO: O102–Hf79 2.21, O108–Hf84 2.34"], "rise_from_its_starting_place_Å": 0.25, "bader_charges_e": {"Hf84": 2.77, "O95": -1.27, "O101": -1.26, "O102": -1.28, "O108": -1.22, "sum over the ligands": -1.6}, "gap_eV": {"r²SCAN+rVV10": 4.09, "HSE06-D3(BJ)": 5.28}, "band_edges_from_the_vacuum_eV": {"r²SCAN+rVV10": {"highest_filled": -6.81, "lowest_empty": -2.72}, "HSE06-D3(BJ)": {"highest_filled": -7.52, "lowest_empty": -2.24}}, "dipole_e_Å": -0.21, "positions_Å": "O54 0.42 6.90 13.93; O68 2.95 8.11 14.20; Hf71 7.46 6.64 15.30; O72 4.81 2.85 17.33; O78 0.88 5.05 15.65; Hf79 1.87 3.27 15.12; O81 3.50 5.31 15.26; O82 3.10 10.71 16.71; O83 1.03 8.60 15.89; Hf84 2.08 6.79 15.54; H94 2.61 10.52 17.52; O95 5.56 7.86 15.63; C96 4.90 7.82 16.69; C97 5.68 7.93 18.02; F98 5.39 9.06 18.67; F99 5.43 6.91 18.84; F100 7.02 7.94 17.77; O101 3.66 7.71 16.83; O102 2.20 3.61 17.28; C103 2.08 4.66 18.00; C104 1.97 4.32 19.51; F105 3.03 3.55 19.85; F106 0.86 3.61 19.75; F107 1.97 5.39 20.27; O108 2.07 5.85 17.69; H109 4.03 2.96 17.90"}, {"state": "CF₃COOH", "formula": "C₂HO₂F₃", "bonded_neighbours_Å": {"H1": "O2 0.97"}, "bader_charges_e": {"H1": 0.61, "O8": -1.18}}]}, "run_times": ["r²SCAN+rVV10 relaxation in our DFT code, with the learned potential PET-MAD choosing the steps, 10 runs (93 to 109 atoms): 36 to 314 s each on 16 vCPUs (AMD EPYC, Intel Xeon, Intel Xeon Platinum 8488C).", "r²SCAN+rVV10 single point in our DFT code, with a search for lower electronic states, 10 runs (93 to 109 atoms): 109 to 266 s each on 16 vCPUs (AMD EPYC, Intel Xeon, Intel Xeon 6975P-C).", "search for low forms with the learned potential PET-MAD and D3(BJ), 6 runs (96 to 109 atoms): 1,667 to 2,534 s each on 16 vCPUs (AMD EPYC, Intel Xeon).", "search for low forms with the learned potential PET-MAD and D3(BJ) (93 atoms): 1,671 s on 32 vCPUs (AMD EPYC).", "rev-vdW-DF2 single point in our DFT code, with a search for lower electronic states, 3 runs (93 to 109 atoms): 45 to 168 s each on 16 vCPUs (AMD EPYC, Intel Xeon Platinum 8259CL).", "RPBE single point in our DFT code, with a search for lower electronic states, 3 runs (93 to 109 atoms): 38 to 73 s each on 16 vCPUs (AMD EPYC, Intel Xeon).", "HSE06-D3(BJ) single point in our DFT code, with a search for lower electronic states (93 atoms): 17 s on one H200.", "ωB97M-V single point in our DFT code, with a search for lower electronic states (93 atoms): 49 s on one H200.", "HSE06-D3(BJ) single point in our DFT code, with a search for lower electronic states (101 atoms): 23 s on one H100.", "ωB97M-V single point in our DFT code, with a search for lower electronic states (101 atoms): 57 s on one H100.", "HSE06-D3(BJ) single point in our DFT code, with a search for lower electronic states (109 atoms): 749 s on 16 vCPUs (Intel Xeon).", "ωB97M-V single point in our DFT code, with a search for lower electronic states (109 atoms): 2,494 s on 16 vCPUs (AMD EPYC).", "search for a molecule's low forms with the learned potential OrbMol-v2 (8 atoms): 22 s on 8 vCPUs (AMD EPYC).", "r²SCAN+rVV10 relaxation of a molecule in our DFT code, with the learned potential OrbMol-v2 choosing the steps (8 atoms): 20 s on 16 vCPUs (AMD EPYC).", "r²SCAN+rVV10 single point of a molecule in our DFT code, with a search for lower electronic states (8 atoms): 38 s on 8 vCPUs (AMD EPYC).", "rev-vdW-DF2 single point of a molecule in our DFT code, with a search for lower electronic states (8 atoms): 27 s on 8 vCPUs (AMD EPYC).", "RPBE single point of a molecule in our DFT code, with a search for lower electronic states (8 atoms): 14 s on 8 vCPUs (AMD EPYC).", "HSE06-D3(BJ) single point of a molecule in our DFT code, with a search for lower electronic states (8 atoms): 15 s on one H200.", "ωB97M-V single point of a molecule in our DFT code, with a search for lower electronic states (8 atoms): 19 s on one H200."]}